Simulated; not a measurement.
{"formula": "Ba4La3F17", "space_group": "P1", "property": "point defect", "of": {"defect": "Zr on La's site", "site": ["La", "1a", 0.1969, 0.8938, 0.3498]}, "method": {"name": "HSE06 supercell at one k-point, with the atoms held where r²SCAN left them after a search in PBEsol, and corrected for its size", "program": "VASP 6.6.1, with our DFT code for the band gap and the permittivities, and pydefect 0.10.1 for the correction"}, "notes": ["VASP then ran HSE06 on five of the defect's structures and on the perfect cell, with the atoms held. Those are the states that were stable in r²SCAN or might become so, with any other spin that lay lowest in PBEsol but that neither of the two could hold, and the hybrid hasn't tested any other charge. The valence-band top is the perfect cell's highest level, moved by r²SCAN's step from its k-point to the true top, and the gap of 8.3 eV is HSE06's by our DFT code.", "Where Zr has a partly filled d or f shell, its levels are less sure, since its structures and spins come from semilocal functionals, and a hybrid too can misplace such a shell. Much of the conduction-band bottom lies on La, whose 4f levels r²SCAN misplaces, so the defect's levels are less sure than usual.", "Each charge's spin was chosen at a k-point that splits degenerate levels, and in PBEsol unless another came close there, so a higher one may be the true one. Only the nearest neighbours are listed, so longer bonds may be left out.", "The remaining notes are on the crystal's structure and ground state.", "The gap of a halide in r²SCAN is typically 25 to 35% too narrow, by our tests."], "caution": "Some of these results are doubtful; see the notes after them.", "structure": {"cell": {"a": 9.575, "b": 9.58, "c": 9.618, "alpha": 73.19, "beta": 72.69, "gamma": 72.92}, "sites": [["Ba", "1a", 0, 0, 0], ["Ba", "1a", 0.0385, 0.6337, 0.7905], ["Ba", "1a", 0.4296, 0.8388, 0.6953], ["Ba", "1a", 0.4717, 0.473, 0.4725], ["Ba", "1a", 0.6248, 0.7884, 0.0478], ["Ba", "1a", 0.6755, 0.4254, 0.8497], ["Ba", "1a", 0.7802, 0.0441, 0.6344], ["Ba", "1a", 0.8422, 0.6804, 0.425], ["La", "1a", 0.1157, 0.2763, 0.5822], ["La", "1a", 0.1969, 0.8938, 0.3498], ["La", "1a", 0.2624, 0.5638, 0.1227], ["La", "1a", 0.3387, 0.2129, 0.9074], ["La", "1a", 0.5791, 0.1249, 0.2713], ["La", "1a", 0.9097, 0.3534, 0.1942], ["F", "1a", 0.0092, 0.5758, 0.116], ["F", "1a", 0.0648, 0.2899, 0.9604], ["F", "1a", 0.0849, 0.7787, 0.2252], ["F", "1a", 0.1178, 0.0472, 0.5296], ["F", "1a", 0.1815, 0.4914, 0.3946], ["F", "1a", 0.1888, 0.762, 0.9057], ["F", "1a", 0.2053, 0.3045, 0.1642], ["F", "1a", 0.2261, 0.0891, 0.7778], ["F", "1a", 0.2441, 0.3903, 0.6911], ["F", "1a", 0.2735, 0.992, 0.0828], ["F", "1a", 0.2805, 0.7198, 0.5664], ["F", "1a", 0.3502, 0.4618, 0.9009], ["F", "1a", 0.3792, 0.6889, 0.2481], ["F", "1a", 0.3842, 0.199, 0.4781], ["F", "1a", 0.4348, 0.9413, 0.3254], ["F", "1a", 0.4749, 0.6575, 0.9536], ["F", "1a", 0.4844, 0.3915, 0.19], ["F", "1a", 0.518, -0.0018, 0.8255], ["F", "1a", 0.541, 0.149, 0.03], ["F", "1a", 0.5613, 0.2816, 0.7122], ["F", "1a", 0.5984, 0.5975, 0.5995], ["F", "1a", 0.6526, 0.9442, 0.4826], ["F", "1a", 0.6977, 0.2483, 0.3842], ["F", "1a", 0.7101, 0.566, 0.2821], ["F", "1a", 0.7242, 0.748, 0.7438], ["F", "1a", 0.7579, 0.9072, 0.1907], ["F", "1a", 0.7814, 0.2275, 0.0888], ["F", "1a", 0.8076, 0.5287, 0.9924], ["F", "1a", 0.8703, 0.8792, 0.8751], ["F", "1a", 0.8996, 0.1917, 0.7596], ["F", "1a", 0.9351, 0.4864, 0.6631], ["F", "1a", 0.9318, 0.3595, 0.4335], ["F", "1a", 0.9867, 0.0822, 0.2741], ["F", "1a", 0.9857, 0.8138, 0.5294]], "relaxed_in": "r²SCAN", "starting_structure": "a guess, made by putting other elements into another crystal's structure, and relaxing or resizing it with learned potentials"}, "values": {"host_band_gap_eV": 8.28, "stable_charges": null, "transition_levels": [{"charges": "+1/0", "above_valence_band_eV": 6.44, "below_conduction_band_eV": 1.84}, {"charges": "0/-2", "above_valence_band_eV": null, "below_conduction_band_eV": null}, {"charges": "-2/-3", "above_valence_band_eV": 7.92, "below_conduction_band_eV": 0.36}]}, "ground_state": {"method": "r²SCAN", "program": "our DFT code", "energy_above_hull_meV_per_atom": 0, "magnetic_order": "none"}, "notes_on_the_results": {"notes": ["Charges from +1 to −3 were calculated, in a supercell of 48 atoms whose images lie 9.6 Å apart. There, at one mean-value k-point, away from Γ, VASP relaxed 22 defect structures with PBEsol, and then, with r²SCAN, the best at each charge that the defect held. A relaxation stops, often at its first step in the second functional, once it is predicted to gain under 4 meV more in the first or 8 meV in the second, and that gain is counted. One that runs out of steps may have up to 50 meV left. The size correction (after Kumagai and Oba) uses a static permittivity of 13.8 to 17.8 by axis. Of three sites it is on the one that is lowest at a charge of +1, by 0.06 and 0.42 eV in PBEsol. Its other charges were started only there, and on another site its levels may differ. Of the six sites that La has, only three were calculated.", "The study in r²SCAN has these doubts. The closed shell at a charge of −1 came out unstable beside a stable open one, from whose structure it wasn't started. So a lower form or spin of it may have been missed, and its energy and levels aren't settled. The hybrid ran only on its structures, so a level beside a charge of −1 isn't settled here either.", "As the Fermi level rises through the gap, the defect's charge seems to go from +1 to 0, then −2, then −3. (+1/0) lies 6.44 eV above the valence-band top and 1.84 eV below the conduction-band bottom. (0/−2) isn't settled, and came out 7.53 eV above the valence-band top and 0.75 eV below the conduction-band bottom. It takes more than one electron at once (negative U), and there the charge −1 lies 0.21 eV higher. (−2/−3) lies 7.92 eV above the valence-band top and 0.36 eV below the conduction-band bottom.", "Counting from the valence-band top, the study from r²SCAN's energies, in the same gap, has (+1/0) at 6.38 eV; (0/−2) at 7.38 eV; (−2/−3) at 7.81 eV. Not all of that study's levels are settled.", "At a charge of +1, it has 8 F at 2.11 to 2.17 Å, where La had 8 F at 2.38 to 2.46 Å. At a charge of 0, with one unpaired electron and 95% of the atoms' spin on one Zr, it has 8 F at 2.21 to 2.27 Å, where La had 8 F at 2.38 to 2.46 Å. At a charge of −2, with one unpaired electron and 88% of the atoms' spin on one Zr, it has 6 F at 2.18 to 2.44 Å, where La had 8 F at 2.38 to 2.46 Å (of which 2 F are now 2.99 to 3.17 Å away), and lies 0.7 Å off the site. At a charge of −3, with two unpaired electrons and 78% of the atoms' spin on one Zr, it has 5 F at 2.22 to 2.36 Å, where La had 8 F at 2.38 to 2.46 Å (of which 3 F are now 3.07 to 3.43 Å away), and lies 1.0 Å off the site.", "In r²SCAN another spin lay about as low at a charge of −3. The hybrid may not have been run with that spin, so such a charge may be more stable than it seems here.", "HSE06 often makes so wide a gap too narrow, by a few tenths of an eV or, in the widest, by over 2 eV, so levels may lie further from one edge or both than is given, and one just inside the true gap may be missed."], "on_the_method": {"known_error": "Twenty donors' levels were 0.13 eV from measured ones on average, but the eight deeper than 0.1 eV were 0.3 off and the worst 1.2."}}, "run_times": {"this_property": ["Our DFT code, r²SCAN single point (48 atoms, 12 k-points): 8 s on 16 vCPUs (AMD EPYC).", "Our DFT code, HSE06 single point with band energies (48 atoms, 8 k-points, bands at 1 k-point): 7.0 min on 32 vCPUs (Intel Xeon).", "Our DFT code, r²SCAN single point with band energies (48 atoms, 3×3×3 k-mesh, bands at 4 k-points): 21 s on 16 vCPUs (Intel Xeon).", "Our DFT code, r²SCAN DFPT Γ-point phonons, permittivity and Born charges with their ground state (48 atoms, 12 k-points, further k-points of its own for the field's response): 6.0 min on 16 vCPUs (Intel Xeon).", "pydefect, finite-size charge corrections, 28 runs: 2 to 3 s each on 4 vCPUs, summing to 70 s.", "Its runs, timed or not, include those on the perfect crystal, and the semilocal search for the defect's structures."]}}